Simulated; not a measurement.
{"formula": "Na3FeF6", "space_group": "P2_1/c", "property": "effective masses", "method": {"name": "r²SCAN+U without spin–orbit coupling or phonons, as the bare bands' conductivity masses, averaged over each edge's carriers at 300 K", "program": "The DFT code and BoltzTraP2 26.3.1"}, "notes": ["A carrier's mass is the harmonic mean over directions.", "The distance to the next band is the least at one k-point, among the states within 0.1 eV of the edge.", "The moments are held in their order, which a real crystal may have lost at 300 K. Another order, even of nearly the same energy, can halve or double a heavy mass.", "Values are capped at 50 mₑ. A heavier mass is only rough, and the interpolation's noise can make it far too light.", "These masses can depend strongly on the U, and with the same U two codes differed by a quarter in one of our tests. Real carriers in such a crystal may hop as small polarons, which are left out.", "Coordinates of k are in the reciprocal axes of the conventional cell.", "The remaining notes are on the crystal's structure and ground state.", "In our tests on five chlorides and bromides, the gap in r²SCAN with a U was up to 1.5 eV too narrow. We have tested no fluoride, whose gap may be several eV too narrow.", "r²SCAN+U can choose the wrong magnetic order, or give one to a crystal that really has none."], "caution": "Some of these results are doubtful; see the notes after them.", "values": {"electron_mass_mₑ": "over 50", "electron_masses_by_direction_mₑ": {"along b": "over 50", "along a": "over 50", "normal to the ab plane": "over 50"}, "electron_density_of_states_mass_mₑ": "over 50", "conduction_bottom_at": "zone-boundary point k = (0, 0, 0.5)", "distance_to_the_next_conduction_band_of_its_spin_eV": 0.0, "hole_mass_mₑ": 35, "hole_masses_by_direction_mₑ": {"along b": 15, "along a": "over 50", "normal to the ab plane": "over 50"}, "hole_density_of_states_mass_mₑ": 20, "effective_density_of_valence_states_at_300_K_per_cm3": 2.3e+21, "valence_top_at": "zone-boundary point k = (0, 0, 0.5)", "distance_to_the_next_valence_band_of_its_spin_eV": 0.0}, "structure": {"cell": {"a": 5.453, "b": 5.727, "c": 9.543, "beta": 124.14}, "sites": [["Na", "2a", 0, 0, 0], ["Na", "4e", 0.2237, 0.0622, 0.7437], ["Fe", "2d", 0.5, 0, 0.5], ["F", "4e", 0.1565, 0.1786, 0.4459], ["F", "4e", 0.2562, 0.7193, 0.4252], ["F", "4e", 0.3945, 0.0589, 0.2717]], "relaxed_in": "r²SCAN+U (U = 2.5 eV on Fe)", "starting_structure": "a measured one from the Crystallography Open Database"}, "ground_state": {"method": "r²SCAN+U", "program": "dft", "energy_above_hull_meV_per_atom": 0, "magnetic_order": "antiferromagnetic", "kind_of_order_is_decided_in_this_method": false}, "notes_on_the_results": {"notes": ["Electrons, whose edge lies at the zone-boundary point k = (0, 0, 0.5): 300 mₑ along b, 560 along a and 4200 normal to the ab plane, with a harmonic mean of 560. Their density-of-states mass, with all bands and valleys, is 56 mₑ. At the edge's own wavevector, the next band of its spin lies 0.03 eV higher. Among the states within 0.1 eV of the edge, that vertical distance falls to zero.", "Holes, whose edge lies at the zone-boundary point k = (0, 0, 0.5): 14.6 mₑ along b, 69 along a and 420 normal to the ab plane, with a harmonic mean of 35.2. Their density-of-states mass, with all bands and valleys, is 20.4 mₑ. At the edge's own wavevector, the next band of its spin lies 0.11 eV lower. Among the states within 0.1 eV of the edge, that vertical distance falls to zero.", "The remaining notes are on the crystal's structure and ground state.", "The crystal's relaxation began in space group P2_1 with 20 atoms in the primitive cell, and ended within 0.03 Å of the higher symmetry of space group P2_1/c.", "The magnetic order is undecided, since the lowest states are too close to rank with confidence."], "on_the_method": {"known_error": "We have no test on magnets or on bands as narrow as its electrons' and holes', whose masses depend strongly on the functional and the U, and whose real carriers often hop as small polarons."}}, "run_times": {"this_property": ["r²SCAN+U single point with band energies, 5 runs (20 atoms, 160 k-points, spin-polarised): from 45 s (bands at 1 k-point) to 92 s (bands at 320 k-points) on 16 vCPUs (AMD EPYC), summing to 6.0 min.", "BoltzTraP2, band interpolation and Boltzmann transport (20 atoms, 10 bands, 376 irreducible k-points): 6 s on 4 vCPUs (AMD EPYC).", "Together these used 96 vCPU-minutes."]}}